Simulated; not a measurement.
{"material": "amorphous SiO₂/largely crystalline HfO₂ with an oxide layer of 50% Be and 50% Zr", "family": "dipole layers between amorphous silica and largely crystalline hafnia", "design": {"dopant": "Zr", "codopant": "Be", "share": 50}, "added_cations_1e14_per_cm2": {"Be": 3.63, "Zr": 3.63}, "method": "Learned potentials made this structure. NEP89 quenched the two films, and PET-MAD relaxed them, and then, with every mass set to 25 u, melted the middle of the stack at 5000 K, held it at 3200 K for 4.5 ps, cooled it to 1400 K in 9 ps and then to 100 K, and relaxed it. r²SCAN at 500 eV (PAW, Γ point, dipole correction) then relaxed it for up to 12 steps, towards 0.12 eV/Å. Atoms tagged 0 stayed where the potentials put them, and those tagged 2 moved as one body. The undoped stacks' and crystalline oxides' values were calculated beforehand in the DFT code, with the same PAW files. A threshold shift is the vacuum step of a blank, which is the same stack with a layer of HfO₂, less this stack's.", "check_against_measurements": "This method missed its check: for six elements, differences between mean shifts were 0.32 V off, where 0.25 was allowed and predicting no change gives 0.44. That supports a large change's direction, and not its size. The other quantities are unchecked. No measured shift was compared for Be. No measured shift was compared for Zr.", "limits": "There is no silicon channel, gate metal or fixed charge, and the layer was put at the interface by hand. The potentials have no explicit long-range electrostatics. PET-MAD's energies favour large dipoles more than r²SCAN's do, so it probably exaggerates differences between layers. The slab's free faces can set its gap. The melt's height is fixed by an assumed volume for each oxide, which the added thickness mostly repeats.", "note": "This is one small glass. Its step scatters from glass to glass by 0.6 to 1.2 V, depending on the layer, so only the mean of many is a prediction. A state's shares are as the DFT code divides it among the atoms, and another division would give other shares.", "zero_of_the_shifts": "The blank only adds HfO₂ to HfO₂, which should shift nothing, yet its vacuum step lies 0.26 ± 0.05 V from that of the stack with no layer, for an unknown cause. So the zero of these shifts is unsure by about that much, and those from the blank were mostly more negative than the measured ones.", "threshold_shift_of_all_cells_V": {"mean": 0.034, "standard_error": 0.067, "cells": 128, "mean_from_the_stack_with_no_layer": 0.299}, "r2SCAN": {"vacuum_step_hafnia_less_silica_eV": -0.896, "slab_gap_eV": 4.518, "highest_filled_state_shares": {"O": 0.95, "Si": 0.0, "Hf": 0.04, "Be": 0.0, "Zr": 0.0}, "lowest_empty_state_shares": {"O": 0.34, "Si": 0.01, "Hf": 0.16, "Be": 0.01, "Zr": 0.48}, "threshold_shift_V": -0.731, "largest_force_left_eV_per_angstrom": 0.096, "dopants": {"Be": {"effective_coordination_number": 3.05, "oxygen_bond_angstrom": 1.566, "share_of_its_oxygens_on_Si": 0.27, "share_of_its_oxygens_on_Hf": 0.55}, "Zr": {"effective_coordination_number": 4.96, "oxygen_bond_angstrom": 2.056, "share_of_its_oxygens_on_Si": 0.47, "share_of_its_oxygens_on_Hf": 0.58}}, "Si_O_Si_bridges": 41, "oxygens_on_one_Si": 14, "O_O_bonds": 0}, "structure_from_the_learned_potentials": {"cell_angstrom": [10.5, 10.5, 29.0], "elements": "O O O Si O Si Si Si O O O O O O Si O Si Si O O O O O O Si O Si O O Si Si Si O Si O O O Si Si O O O O O O O O Si O O O Si O Si O O O O O O Si O Si O Si O Si O Si O Si O O O O O O O Hf O O O O O O Hf Hf Hf O Hf O Hf O O Hf O O O O O O O O O O Hf O O Hf O O O O Hf O Hf Hf O O O O Hf O Hf O O Hf O O O Hf Hf O O Hf Hf Hf Hf O Hf Hf O O Hf O Be O Be O Zr Be O O O O Be Zr O O O O Zr Zr O", "tags": "10100011111111100111100011000101010111110011101110101110000000100111000011211211212212221111122212121121122211221111222221211221111121222221222111111111111111111111", "positions_angstrom": [[5.206, 6.118, 11.502], [4.009, 0.845, 6.024], [2.983, 1.779, 10.563], [4.506, 9.771, 6.138], [3.148, 3.468, 6.491], [2.521, 4.906, 7.087], [3.144, 4.982, 10.062], [9.441, 2.908, 9.422], [7.476, 10.428, 11.825], [8.917, 8.517, 13.067], [1.399, 2.297, 14.723], [9.231, 5.518, 11.958], [2.911, 6.408, 10.704], [5.552, 6.063, 14.721], [5.225, 9.428, 15.419], [4.399, 2.02, 8.384], [7.486, 9.611, 6.33], [4.4, 2.363, 9.975], [3.097, 8.756, 11.818], [5.761, 1.832, 10.689], [0.904, 2.057, 12.214], [7.993, 0.663, 6.189], [10.472, 0.589, 6.573], [8.596, 8.468, 5.916], [5.99, 0.317, 11.251], [6.955, 7.914, 11.402], [9.773, 7.464, 6.471], [3.448, 8.718, 5.427], [9.188, 4.302, 8.601], [3.59, 9.826, 12.92], [3.411, 1.947, 7.086], [8.153, 8.933, 11.668], [0.634, 7.739, 5.582], [1.567, 2.556, 10.841], [2.069, 1.305, 7.744], [1.17, 7.135, 12.676], [2.36, 0.249, 13.358], [1.068, 1.18, 13.592], [4.816, 4.636, 14.917], [8.646, 3.227, 10.772], [2.666, 6.396, 6.379], [0.243, 10.16, 8.969], [9.124, 8.792, 10.394], [1.903, 4.142, 10.697], [1.185, 3.341, 17.562], [9.349, 5.873, 6.399], [5.703, 9.879, 9.997], [2.07, 7.58, 11.407], [1.092, 8.043, 10.216], [8.902, 1.745, 8.467], [4.425, 3.964, 10.423], [9.834, 4.478, 7.112], [7.378, 5.644, 10.107], [8.061, 4.672, 11.214], [0.438, 2.406, 9.704], [1.863, 9.152, 7.267], [10.144, 7.732, 8.048], [6.03, 9.548, 5.557], [9.42, 3.087, 6.307], [0.948, 4.583, 7.261], [9.185, 1.55, 6.867], [3.348, 5.159, 8.445], [6.242, 6.767, 10.495], [7.209, 9.273, 7.893], [2.166, 7.961, 6.153], [4.842, 0.181, 12.354], [10.376, 8.646, 9.387], [5.068, 0.388, 16.067], [1.078, 0.036, 7.629], [4.611, 9.432, 7.736], [5.838, 8.989, 8.691], [5.655, 7.423, 9.079], [0.759, 6.09, 17.826], [3.26, 4.681, 15.363], [1.719, 4.319, 23.52], [4.94, 3.899, 13.452], [5.853, 4.487, 19.791], [4.158, 0.81, 23.57], [8.803, 9.811, 14.969], [8.727, 6.003, 17.805], [1.754, 2.572, 21.564], [6.442, 2.369, 17.944], [1.718, 0.819, 23.517], [6.971, 7.813, 23.521], [0.222, 9.722, 18.184], [5.596, 4.313, 22.047], [0.348, 4.316, 22.045], [8.264, 6.062, 23.145], [0.615, 4.318, 19.906], [7.623, 2.299, 19.546], [3.06, 7.84, 19.697], [2.061, 6.057, 19.432], [6.151, 6.27, 17.728], [4.161, 4.312, 23.571], [5.595, 0.811, 22.048], [9.409, 0.815, 23.573], [4.201, 9.121, 14.211], [1.756, 9.564, 21.563], [9.017, 3.81, 16.249], [9.412, 4.314, 23.57], [3.612, 6.03, 17.971], [0.591, 7.741, 19.862], [9.727, 2.567, 21.755], [3.36, 9.56, 17.922], [7.144, 2.412, 14.24], [8.262, 9.562, 23.146], [9.732, 9.567, 21.757], [4.479, 2.562, 21.757], [7.192, 9.497, 19.573], [3.178, 4.295, 19.686], [7.006, 6.064, 21.562], [9.73, 6.064, 21.751], [5.877, 7.708, 19.937], [4.717, 4.327, 18.162], [4.973, 8.064, 16.289], [9.872, 4.283, 18.253], [8.261, 2.564, 23.148], [4.481, 9.561, 21.755], [7.007, 9.558, 21.564], [6.97, 4.316, 23.518], [1.72, 7.813, 23.514], [7.469, 2.477, 16.126], [1.757, 6.061, 21.558], [10.002, 7.74, 18.046], [8.413, 7.925, 19.311], [4.481, 6.062, 21.754], [0.345, 0.817, 22.047], [5.627, 3.927, 16.153], [0.65, 0.974, 19.893], [8.36, 4.27, 19.647], [1.89, 9.643, 19.408], [2.104, 2.62, 19.378], [9.412, 7.812, 23.567], [5.94, 0.819, 19.925], [0.348, 7.813, 22.042], [5.599, 7.811, 22.048], [3.012, 6.061, 23.143], [3.011, 2.563, 23.146], [4.161, 7.811, 23.571], [7.324, 6.049, 19.405], [3.012, 9.56, 23.145], [7.004, 2.562, 21.565], [6.968, 0.812, 23.518], [4.554, 7.867, 18.294], [8.27, 0.692, 16.194], [9.217, 5.027, 15.369], [5.973, 9.5, 18.078], [5.375, 4.763, 12.106], [3.725, 2.58, 17.901], [1.486, 3.949, 15.68], [6.419, 3.269, 13.312], [9.343, 2.291, 18.39], [0.163, 5.25, 14.79], [8.31, 6.089, 14.755], [9.303, 8.325, 16.145], [9.947, 0.736, 18.867], [6.815, 6.982, 15.869], [6.811, 8.997, 14.993], [3.124, 0.844, 19.605], [6.872, 4.232, 12.207], [8.538, 0.435, 19.571], [4.671, 0.729, 18.133], [9.893, 6.625, 13.376], [10.294, 0.3, 14.034]]}, "structure_after_r2SCAN": {"cell_angstrom": [10.5, 10.5, 29.0], "elements": "O O O Si O Si Si Si O O O O O O Si O Si Si O O O O O O Si O Si O O Si Si Si O Si O O O Si Si O O O O O O O O Si O O O Si O Si O O O O O O Si O Si O Si O Si O Si O Si O O O O O O O Hf O O O O O O Hf Hf Hf O Hf O Hf O O Hf O O O O O O O O O O Hf O O Hf O O O O Hf O Hf Hf O O O O Hf O Hf O O Hf O O O Hf Hf O O Hf Hf Hf Hf O Hf Hf O O Hf O Be O Be O Zr Be O O O O Be Zr O O O O Zr Zr O", "tags": "10100011111111100111100011000101010111110011101110101110000000100111000011211211212212221111122212121121122211221111222221211221111121222221222111111111111111111111", "positions_angstrom": [[5.192, 6.117, 11.493], [4.009, 0.845, 6.024], [2.975, 1.815, 10.563], [4.506, 9.771, 6.138], [3.148, 3.468, 6.491], [2.521, 4.906, 7.087], [3.161, 5.017, 10.065], [9.44, 2.913, 9.422], [7.471, 10.437, 11.815], [8.929, 8.537, 13.049], [1.379, 2.358, 14.726], [9.195, 5.513, 12.008], [2.914, 6.462, 10.669], [5.532, 6.099, 14.708], [5.245, 9.51, 15.422], [4.399, 2.02, 8.384], [7.486, 9.611, 6.33], [4.395, 2.379, 9.969], [3.05, 8.782, 11.86], [5.754, 1.837, 10.679], [0.889, 2.125, 12.211], [7.993, 0.663, 6.189], [10.472, 0.589, 6.573], [8.596, 8.468, 5.916], [5.986, 0.324, 11.241], [6.94, 7.912, 11.422], [9.773, 7.464, 6.471], [3.448, 8.718, 5.427], [9.188, 4.302, 8.601], [3.572, 9.869, 12.932], [3.411, 1.947, 7.086], [8.141, 8.938, 11.66], [0.634, 7.739, 5.582], [1.569, 2.605, 10.84], [2.069, 1.305, 7.744], [1.174, 7.096, 12.684], [2.37, 0.338, 13.345], [1.064, 1.247, 13.585], [4.8, 4.671, 14.912], [8.647, 3.229, 10.772], [2.666, 6.396, 6.379], [0.243, 10.16, 8.969], [9.074, 8.799, 10.357], [1.916, 4.188, 10.711], [1.21, 3.389, 17.57], [9.349, 5.873, 6.399], [5.7, 9.881, 9.992], [2.053, 7.592, 11.418], [1.047, 8.056, 10.252], [8.902, 1.745, 8.467], [4.43, 3.978, 10.405], [9.834, 4.478, 7.112], [7.377, 5.645, 10.122], [8.049, 4.664, 11.23], [0.45, 2.445, 9.695], [1.863, 9.152, 7.267], [10.144, 7.732, 8.048], [6.03, 9.548, 5.557], [9.42, 3.087, 6.307], [0.948, 4.583, 7.261], [9.185, 1.55, 6.867], [3.348, 5.159, 8.445], [6.239, 6.771, 10.499], [7.209, 9.273, 7.893], [2.166, 7.961, 6.153], [4.837, 0.181, 12.337], [10.354, 8.653, 9.389], [5.124, 0.469, 16.082], [1.078, 0.036, 7.629], [4.611, 9.432, 7.736], [5.838, 8.989, 8.691], [5.655, 7.423, 9.079], [0.807, 6.148, 17.829], [3.25, 4.757, 15.354], [1.802, 4.386, 23.534], [4.91, 3.922, 13.451], [5.9, 4.563, 19.79], [4.24, 0.877, 23.584], [8.817, 9.864, 14.964], [8.785, 6.066, 17.822], [1.837, 2.64, 21.577], [6.477, 2.417, 17.959], [1.8, 0.886, 23.53], [7.053, 7.881, 23.535], [0.27, 9.787, 18.201], [5.678, 4.38, 22.061], [0.43, 4.383, 22.058], [8.346, 6.129, 23.158], [0.672, 4.387, 19.914], [7.676, 2.359, 19.556], [3.114, 7.914, 19.715], [2.105, 6.129, 19.439], [6.192, 6.328, 17.715], [4.243, 4.379, 23.585], [5.678, 0.878, 22.062], [9.491, 0.882, 23.586], [4.177, 9.204, 14.25], [1.839, 9.631, 21.576], [8.938, 3.859, 16.29], [9.494, 4.381, 23.584], [3.652, 6.109, 17.986], [0.646, 7.801, 19.864], [9.81, 2.634, 21.768], [3.405, 9.633, 17.936], [7.097, 2.398, 14.226], [8.344, 9.629, 23.16], [9.814, 9.634, 21.771], [4.561, 2.629, 21.771], [7.243, 9.566, 19.584], [3.228, 4.359, 19.683], [7.088, 6.132, 21.575], [9.812, 6.132, 21.765], [5.936, 7.772, 19.942], [4.742, 4.399, 18.182], [5.001, 8.145, 16.299], [9.905, 4.34, 18.278], [8.343, 2.631, 23.161], [4.563, 9.628, 21.768], [7.089, 9.626, 21.577], [7.053, 4.383, 23.531], [1.802, 7.88, 23.528], [7.433, 2.498, 16.11], [1.839, 6.128, 21.572], [10.053, 7.806, 18.044], [8.457, 7.998, 19.293], [4.563, 6.129, 21.768], [0.427, 0.885, 22.061], [5.61, 3.961, 16.141], [0.711, 1.042, 19.901], [8.402, 4.336, 19.664], [1.945, 9.71, 19.416], [2.156, 2.679, 19.389], [9.494, 7.879, 23.581], [6.005, 0.882, 19.942], [0.43, 7.88, 22.056], [5.681, 7.878, 22.061], [3.094, 6.128, 23.157], [3.093, 2.63, 23.16], [4.243, 7.878, 23.585], [7.372, 6.117, 19.403], [3.094, 9.628, 23.159], [7.086, 2.629, 21.578], [7.05, 0.88, 23.531], [4.597, 7.942, 18.315], [8.302, 0.743, 16.191], [9.182, 5.067, 15.414], [6.017, 9.572, 18.09], [5.371, 4.777, 12.118], [3.757, 2.643, 17.906], [1.491, 4.004, 15.701], [6.367, 3.246, 13.299], [9.407, 2.349, 18.425], [0.13, 5.27, 14.831], [8.303, 6.147, 14.784], [9.369, 8.4, 16.13], [10.002, 0.799, 18.884], [6.786, 7.038, 15.845], [6.82, 9.068, 14.969], [3.192, 0.911, 19.629], [6.844, 4.201, 12.194], [8.596, 0.49, 19.58], [4.721, 0.801, 18.157], [9.887, 6.643, 13.407], [10.298, 0.351, 14.002]]}, "run_times": ["melt and quench of 2 cells with the learned potential PET-MAD, 64 runs (164 atoms): 2,131 to 5,766 s each on 4 vCPUs (AMD EPYC, Intel Xeon).", "r²SCAN relaxation, 128 runs (164 atoms): 101 to 643 s each on 16 vCPUs (AMD EPYC, Intel Xeon).", "HSE06 single point, 4 runs (164 atoms): 531 to 794 s each on 16 vCPUs (AMD EPYC, Intel Xeon)."]}